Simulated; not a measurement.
{"formula": "NbI5", "space_group": "P-1", "property": "spin–orbit splittings at the band edges", "method": {"name": "r²SCAN with spin–orbit coupling", "program": "dft", "known_error": "In our tests on 11 semiconductors with no atom heavier than tellurium, r²SCAN's split-off energies were typically 5% under the measured ones (in Carrier and Wei, arXiv:cond-mat/0403409), while its gaps are usually too narrow, and its spin splittings have had only one test against measurement (Sakano et al., arXiv:1205.3005)."}, "notes": ["The bands, and so the gap, were made self-consistent with spin–orbit coupling, with no atom moved.", "The crystal has an inversion, which with time reversal keeps every level twofold, so no band's spins are split.", "Coordinates of k are in the reciprocal axes of the conventional cell.", "The remaining notes are on the crystal's structure and ground state.", "With spin–orbit coupling a gap in r²SCAN+rVV10 is usually too narrow, so it needn't be nearer the real one than the gap without."], "caution": "Some of these results are doubtful; see the notes after them.", "values": {"r²SCAN_gap_without_the_coupling_eV": 0.88, "r²SCAN_gap_with_the_coupling_eV": 0.6, "valence_top_at": "Γ", "conduction_bottom_at": "near k = (0.33, 0.17, −0.33)", "valence_spin_splitting_meV": 0, "valence_spin_splitting_coefficient_α_eV_Å": 0, "conduction_spin_splitting_meV": 0, "conduction_spin_splitting_coefficient_α_eV_Å": 0}, "measured": ["Measured on NbI5 (phase not stated): band gap 1.0 eV."], "structure": {"cell": {"a": 7.031, "b": 7.623, "c": 10.353, "alpha": 108.98, "beta": 90.95, "gamma": 116.28}, "sites": [["Nb", "2i", 0.1069, 0.2231, 0.2236], ["I", "2i", 0.0759, 0.8129, 0.558], ["I", "2i", 0.1272, 0.6113, 0.85], ["I", "2i", 0.2479, 0.1897, 0.9542], ["I", "2i", 0.3167, 0.0052, 0.2507], ["I", "2i", 0.4606, 0.592, 0.3369]], "relaxed_in": "r²SCAN+rVV10", "starting_structure": "a measured one from the Crystallography Open Database"}, "ground_state": {"method": "r²SCAN+rVV10", "program": "dft", "energy_above_hull_meV_per_atom": 0, "magnetic_order": "none"}, "notes_on_the_results": {"notes": ["Without the coupling, the valence edge at Γ has three levels within 212 meV. With it, the second pair of levels there lies 176 meV lower than the first, and the third 459 meV lower. The closest fit to one threefold level has a split-off energy of 339 meV. That doesn't count as a value, since without the coupling another level lies only 106 meV beyond them, and may be among those pairs.", "Without the coupling, the conduction edge isn't a threefold level that lies clear of the other bands, so it gets no split-off energy.", "The remaining notes are on the crystal's structure and ground state.", "In our tests on crystals of molecules, so narrow a gap in r²SCAN+rVV10 was typically 25 to 40% narrower than HSE06's."]}, "run_times": {"this_property": ["r²SCAN single point (12 atoms, 24 k-points): 13 s on 4 vCPUs (AMD EPYC).", "r²SCAN single point (12 atoms, 90 k-points): 9 s on 16 vCPUs (AMD EPYC).", "r²SCAN single point with band energies, 3 runs (12 atoms, 60 k-points): from 9 s (bands at 15 k-points) to 19 s (bands at 190 k-points) on 16 vCPUs (AMD EPYC), summing to 39 s.", "r²SCAN+SOC single point with band energies (12 atoms, 48 k-points, with a search for the band edges over many further k-points): 26 s on 16 vCPUs (AMD EPYC).", "Together these used 21 vCPU-minutes."]}}